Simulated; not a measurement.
{"formula": "C4H14Na2O9S4", "space_group": "Pc", "property": "band gap", "method": {"name": "HSE06, without phonons or spin–orbit coupling, but for the values that name the coupling", "program": "dft", "known_error": "In our tests on crystals other than halides to which it gave 4 to 6 eV, HSE06 missed 14 measured band gaps by 0.4 eV on average, nearly always too narrow, and 28 edges of absorption by as much, either way."}, "notes": ["HSE06's band edges were sought on its k-mesh, at points where the ground state's bands lie at or near their edges, and where its own levels pointed to a narrower gap. So a place that symmetry doesn't fix is usually taken from those bands, and is only rough.", "Coordinates of k are in the reciprocal axes of the conventional cell."], "structure": {"cell": {"a": 11.183, "b": 10.583, "c": 5.689, "beta": 95.68}, "sites": [["Na", "2a", 0, 0.0927, 0], ["Na", "2a", 0.0301, 0.4079, 0.2372], ["H", "2a", 0.1666, 0.0958, 0.423], ["H", "2a", 0.1986, 0.0288, 0.7977], ["H", "2a", 0.2842, 0.2978, 0.2698], ["H", "2a", 0.2988, 0.4725, 0.9675], ["H", "2a", 0.3899, 0.3715, 0.8086], ["H", "2a", 0.4302, 0.3583, 0.2588], ["H", "2a", 0.5759, 0.4779, 0.7419], ["H", "2a", 0.644, 0.3924, 0.5825], ["H", "2a", 0.6354, 0.1191, 0.4075], ["H", "2a", 0.6497, 0.3116, 0.1391], ["H", "2a", 0.7312, 0.0359, 0.2295], ["H", "2a", 0.7359, 0.2204, 0.959], ["H", "2a", 0.8304, 0.5265, 0.9382], ["H", "2a", 0.8595, 0.4015, 0.8101], ["C", "2a", 0.3199, 0.3743, 0.9297], ["C", "2a", 0.3581, 0.3058, 0.1586], ["C", "2a", 0.667, 0.2153, 0.0823], ["C", "2a", 0.7058, 0.1292, 0.2885], ["O", "2a", 0.104, 0.2812, 0.9448], ["O", "2a", 0.1416, 0.4136, 0.6092], ["O", "2a", 0.135, 0.0323, 0.3095], ["O", "2a", 0.2246, 0.2009, 0.6423], ["O", "2a", 0.5863, 0.4612, 0.5771], ["O", "2a", 0.7923, 0.3056, 0.5726], ["O", "2a", 0.8766, 0.0937, 0.6319], ["O", "2a", 0.8917, 0.463, 0.9264], ["O", "2a", 0.9231, 0.2195, 0.2937], ["S", "2a", 0.1875, 0.3119, 0.77], ["S", "2a", 0.4076, 0.1425, 0.1304], ["S", "2a", 0.5351, 0.1565, 0.901], ["S", "2a", 0.8346, 0.1906, 0.4586]], "relaxed_in": "r²SCAN+rVV10", "starting_structure": "a measured one from the Crystallography Open Database"}, "values": {"band_gap_eV": 5.35, "gap_type": "direct", "valence_top_at": "near k = (0.02, 0.45, 0.38)", "conduction_bottom_at": "near k = (0.02, 0.45, 0.38)", "least_direct_gap_eV": 5.35, "band_gap_with_spin_orbit_eV": 5.34}, "ground_state": {"method": "r²SCAN+rVV10", "program": "dft", "energy_above_hull_meV_per_atom": 80, "band_gap_eV": 4.35, "magnetic_order": "none"}, "notes_on_the_results": {"notes": ["The gap with spin–orbit coupling is HSE06's, less the 0.01 eV that the coupling takes from the gap in r²SCAN on this structure."]}, "run_times": {"this_property": ["HSE06 single point with band energies (66 atoms, 8 k-points, bands at 7 k-points): 38 s on 32 vCPUs (AMD EPYC).", "r²SCAN single point, 2 runs (66 atoms): 14 s (16 k-points) and 45 s (72 k-points) on 16 vCPUs (AMD EPYC).", "r²SCAN single point with band energies, 3 runs (66 atoms, 16 k-points): from 21 s (bands at 10 k-points) to 49 s (bands at 69 k-points) on 16 vCPUs (AMD EPYC), summing to 1.7 min.", "r²SCAN+SOC single point with band energies (66 atoms, 16 k-points, with a search for the band edges over many further k-points): 3.8 min on 16 vCPUs (AMD EPYC).", "Together these used 2.1 vCPU-hours.", "Of these, the runs added for a study of the band edges with spin–orbit coupling (methods run: r²SCAN, r²SCAN+SOC) used 1.7 vCPU-hours.", "A calculation may also rest on runs that weren't added for it."]}}